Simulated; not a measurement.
{"formula": "Er2S3", "space_group": "P2_1/m", "property": "relaxed structure and ground state", "method": {"name": "LDA", "program": "our DFT code", "in_general": "The crystal is relaxed with density functional theory in our DFT code, a plane-wave PAW code, using LDA, the local density approximation, with spin. DFT starts from a learned potential's guess (PET-MAD or PET-OMat) where that lies near the starting structure, and from the starting structure too where the guess goes far. A few collinear magnetic orders are tried wherever a moment survives, and the relaxation keeps the starting symmetry unless such an order lowers it. All this is at 0 K, for perfectly ordered crystals, without zero-point energy, spin–orbit coupling, a Hubbard U or long-range dispersion forces.", "caveats": ["Holding 4f in the core can leave false steps in formation energy against La and Lu, which keep it in the valence. We haven't measured them in LDA. A frozen 4f shell overstates the lanthanides' contraction. In our r²SCAN tests against measured cells, insulators' volumes were typically 2% too large with Pr or Nd and 1 to 2% too small with Dy to Tm, against 0.5% too large with Y, La or Lu.", "Its PAW files were made for PBE, and in tests two programs' LDA formation energies typically differed by 0.01 eV per atom, and by 0.02 in oxides.", "Our PAW files hold the 4f electrons of Er in the core, as those of a trivalent ion, so its 4f moments and levels are left out unless a method treats that shell by name."]}, "notes": ["Er is calculated as trivalent, with its 4f electrons held in the core, so their moment and levels are left out. Its PAW file is pslibrary's, regenerated by Quantum ESPRESSO 7.5's atomic code with an added f projector that was set by agreement with VASP.", "Holding 4f in the core can leave false steps in formation energy against La and Lu, which keep it in the valence. We haven't measured them in LDA. A frozen 4f shell overstates the lanthanides' contraction. In our r²SCAN tests against measured cells, insulators' volumes were typically 2% too large with Pr or Nd and 1 to 2% too small with Dy to Tm, against 0.5% too large with Y, La or Lu."], "structure": {"cell": {"a": 9.896, "b": 3.888, "c": 17.095, "beta": 98.71}, "sites": [["Er", "2e", 0.016, 0.25, 0.1021], ["Er", "2e", 0.3103, 0.25, 0.4783], ["Er", "2e", 0.3115, 0.25, 0.779], ["Er", "2e", 0.3757, 0.25, 0.0698], ["Er", "2e", 0.6687, 0.25, 0.7194], ["Er", "2e", 0.9503, 0.25, 0.3847], ["S", "2e", 0.133, 0.25, 0.9675], ["S", "2e", 0.1792, 0.25, 0.3165], ["S", "2e", 0.2347, 0.25, 0.6258], ["S", "2e", 0.4453, 0.25, 0.9247], ["S", "2e", 0.4942, 0.25, 0.2322], ["S", "2e", 0.5465, 0.25, 0.5763], ["S", "2e", 0.7872, 0.25, 0.8705], ["S", "2e", 0.865, 0.25, 0.2195], ["S", "2e", 0.886, 0.25, 0.5338]], "relaxed_in": "LDA", "starting_structure": "a measured one from the Crystallography Open Database", "before_relaxation": {"space_group": "P2_1/m", "cell": {"a": 10.072, "b": 3.976, "c": 17.389, "beta": 98.66}, "sites": [["Er", "2e", 0.0132, 0.25, 0.1014], ["Er", "2e", 0.311, 0.25, 0.4794], ["Er", "2e", 0.313, 0.25, 0.7796], ["Er", "2e", 0.3755, 0.25, 0.07], ["Er", "2e", 0.6705, 0.25, 0.7188], ["Er", "2e", 0.9508, 0.25, 0.3849], ["S", "2e", 0.1331, 0.25, 0.9685], ["S", "2e", 0.1795, 0.25, 0.3171], ["S", "2e", 0.2321, 0.25, 0.6269], ["S", "2e", 0.4474, 0.25, 0.9244], ["S", "2e", 0.4925, 0.25, 0.2323], ["S", "2e", 0.5481, 0.25, 0.5762], ["S", "2e", 0.7892, 0.25, 0.8688], ["S", "2e", 0.863, 0.25, 0.2176], ["S", "2e", 0.8847, 0.25, 0.5335]]}}, "values": {"volume_Å3_per_atom": 21.67, "density_g_per_cm3": 6.6, "formation_energy_eV_per_atom": -2.169, "band_gap_eV": 1.1, "least_direct_gap_eV": 1.1, "magnetic_order_without_4f_moments": "none"}, "measured": ["Measured at an unlisted temperature: a = 10.072 Å, b = 3.976 Å, c = 17.389 Å and β = 98.66° (Journal of Alloys and Compounds 323, 91, 2001; COD 1526828). The relaxed volume is 5.6% smaller. In the measured cell, the relaxed fractional coordinates put every atom within 0.04 Å of its measured place."], "notes_on_the_results": {"notes": ["Relaxed Er₂S₃: space group P2_1/m, 30 atoms in the primitive cell, 21.67 Å³ per atom, 6.60 g/cm³", "Neighbours: Er1 and Er3 have 6 S at 2.61 to 2.76 Å [ErS₆ octahedron, angles 76 to 110°]. Er2, Er4 and Er6 have 7 S at 2.62 to 2.87 Å. Er5 has 6 S at 2.56 to 2.73 Å [ErS₆ octahedron, angles 84 to 97°]. S1, S2, S3 and S8 have 4 Er at 2.59 to 2.87 Å. S4 and S6 have 4 Er at 2.56 to 2.67 Å. S5, S7 and S9 have 5 Er at 2.67 to 2.85 Å. The shortest Er–Er distance is 3.68 Å.", "Formation energy: −2.169 eV per atom, from hcp Er (space group P6_3/mmc) and orthorhombic S₈ (space group Fddd).", "Magnetism: no moments survive from a start with parallel spins. Er's 4f moment is left out, since its 4f electrons are held in the core.", "Band gap (LDA): 1.10 eV, direct, at Γ."]}, "run_times": {"this_calculation": ["The learned potential PET-OMat, first guess at the structure, which DFT may not use (30 atoms): 8 s on 4 vCPUs (Intel Xeon).", "Our DFT code, LDA single point (30 atoms, 16 k-points, spin-polarised): 40 s on 4 vCPUs (AMD EPYC).", "Our DFT code, LDA single point (30 atoms, 60 k-points): 17 s on 16 vCPUs (Intel Xeon).", "Our DFT code, LDA relaxation (30 atoms, 16 k-points, 6 steps): 24 s on 16 vCPUs (AMD EPYC).", "Our DFT code, LDA single point with band energies (30 atoms, 16 k-points, bands at 52 k-points): 29 s on 16 vCPUs (Intel Xeon).", "Our DFT code, LDA single point with band energies (30 atoms, 16 k-points, bands at 5 k-points): 21 s on 4 vCPUs (AMD EPYC).", "Together these used 23 vCPU-minutes."]}}